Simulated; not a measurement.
{"material": "amorphous Si₉₂H₈ at 2.391 g/cm³", "family": "covalent amorphous films", "design": {"base": "Si", "second": "H", "second_percent": 8, "third": null, "third_percent": 0, "fourth": null, "fourth_percent": 0, "packing": 104}, "nominal_atomic_percent": {"H": 8.0, "Si": 92.0}, "method": "One cell of this glass, which learned potentials quenched from the melt and DFT then relaxed. One cell's values scatter about the glass's. Springs hindered gas molecules from forming while it was hot, and where there is Si they also hinder any O from bonding to C or H. The density is an input. So fast a quench leaves far more dangling bonds than a real film has, and the composition may really crystallise or unmix. VASP then calculated the cells in r²SCAN+rVV10 at one k-point, without spin. A cell counts as relaxed if no force is over 0.15 eV/Å. A learned potential proposes how the ions follow a strain or a field, and directions in which it slides are pinned. That can leave one cell's modulus a fifth too high. The moduli are Voigt's averages, an upper bound. Neighbours are counted within 0.4 Å of the sum of their covalent radii but not across four-membered rings, and their means are over the atoms other than hydrogen. The mean bond length averages each kind of bond's median, and leaves out bonds to hydrogen. The formation energy is from the elements' crystals and molecules, whose runs had their own cutoff and k-meshes, with no correction. The electrons' responses are plain r²SCAN's. The spectrum is of independent electrons on a finer mesh, with the empty bands raised by HSE06's shift. The index is at 633 nm, from ε∞ in a finite field, with that spectrum's dispersion. A defect's absorption can pull a cell's index below √ε∞.", "check_against_measurements": {"summary": "Against measurements on deposited films, at their measured densities, this method's mean error, and its root-mean-square error in a change, were: Young's modulus 15% high and 31% (9 cases, and 4 with no value); index 31% high and 76% (10 cases, and 7 with no value); dielectric constant κ 4% low and 23% (13 cases, and 1 with no value). Over amorphous materials of all sorts, they were 1% high and 2% for 50 bond lengths, and 1% high and 13% for 53 coordination numbers. The index did no better than predicting no change. No formation energy or thermal conductivity was compared.", "properties": {"Young's modulus": {"bar": "missed, with an error in a change of 31%, against a bar of 22% and 143% for predicting no change", "least_change_taken_as_resolved": "37%"}, "dielectric constant κ": {"bar": "missed, with an error in a change of 23%, against a bar of 15% and 40% for predicting no change", "least_change_taken_as_resolved": "27%"}, "mean bond length": {"bar": "missed, with an error in a change of 2.7% among films, against a bar of 2% and 22% for predicting no change", "least_change_taken_as_resolved": "4%"}, "mean coordination number": {"bar": "missed, with an error in a change of 13% (15% among films), against a bar of 10% and 69% for predicting no change", "least_change_taken_as_resolved": "17%"}}, "failed": {"refractive index": "an error in a change of 76%, against a bar of 3.5% and 18% for predicting no change"}}, "atoms_in_the_cell": {"H": 8, "Si": 96}, "density_g_per_cm3": 2.391, "youngs_modulus_gpa": 120.098, "mean_coordination": 4.021, "mean_bond_length_angstrom": 2.334, "formation_energy_ev_per_atom": 0.249, "pressure_gpa": 3.662, "bulk_modulus_gpa": 85.69, "shear_modulus_gpa": 47.417, "failures": [], "structure_from_the_learned_potential": {"cubic_cell_side_angstrom": 12.338, "positions_angstrom": {"H": [[5.561, 7.193, 4.511], [3.001, 7.443, 11.879], [4.309, 3.661, 6.351], [6.964, 3.249, 11.714], [7.286, 6.927, 0.726], [5.093, 5.16, 1.185], [5.408, 4.759, 3.666], [2.878, 6.847, 1.905]], "Si": [[9.612, 2.494, 9.775], [1.72, 6.229, 2.617], [0.2, 6.291, 7.265], [5.745, 2.418, 9.042], [4.05, 7.582, 7.19], [2.904, 8.776, 3.981], [2.216, 8.782, 7.977], [11.746, 7.613, 5.589], [0.434, 5.575, 0.852], [2.891, 1.675, 1.795], [3.615, 9.554, 1.907], [11.461, 3.826, 1.664], [4.346, 10.086, 10.753], [9.617, 5.272, 11.624], [5.76, 6.47, 10.564], [5.872, 9.249, 2.303], [6.957, 7.196, 2.162], [11.829, 9.603, 2.769], [7.874, 5.819, 5.395], [4.482, 5.867, 8.696], [8.156, 9.779, 10.38], [0.615, 2.146, 1.167], [6.622, 0.302, 8.406], [7.493, 4.024, 6.742], [5.528, 3.031, 11.346], [2.382, 5.543, 9.68], [5.078, 11.829, 5.253], [1.689, 1.902, 4.867], [0.34, 9.456, 6.769], [2.611, 11.71, 2.359], [8.931, 7.905, 3.169], [5.099, 11.143, 7.505], [1.615, 4.836, 6.18], [3.154, 10.723, 8.835], [10.821, 10.162, 7.886], [0.886, 9.914, 11.597], [11.199, 4.118, 10.319], [9.131, 10.136, 0.072], [5.89, 8.881, 7.736], [9.657, 10.9, 6.023], [9.987, 6.355, 4.539], [10.37, 11.99, 11.567], [5.278, 4.073, 7.41], [11.534, 0.353, 1.086], [7.635, 2.09, 5.481], [8.837, 1.368, 11.582], [10.82, 4.266, 3.832], [0.771, 7.97, 3.793], [2.92, 8.913, 12.121], [11.108, 2.99, 7.113], [9.325, 3.389, 0.613], [3.446, 1.95, 8.656], [10.818, 5.063, 8.17], [0.996, 7.288, 9.195], [7.382, 12.11, 10.489], [2.946, 5.13, 4.296], [7.837, 3.677, 8.979], [0.59, 2.227, 8.365], [1.248, 11.571, 9.959], [6.324, 1.599, 2.266], [2.209, 3.846, 8.169], [7.705, 12.12, 2.617], [6.092, 8.728, 10.077], [5.487, 1.676, 4.435], [10.175, 1.136, 8.041], [4.617, 5.048, 12.11], [1.794, 1.439, 10.22], [7.696, 7.75, 6.68], [9.925, 8.677, 9.323], [0.837, 3.108, 11.426], [3.033, 10.962, 4.681], [11.032, 11.353, 4.158], [6.781, 5.255, 3.378], [11.798, 8.257, 10.676], [1.355, 11.403, 6.148], [2.05, 1.078, 6.997], [0.035, 3.423, 5.269], [8.349, 0.348, 6.842], [10.232, 8.637, 1.448], [11.059, 6.943, 0.095], [9.913, 0.512, 2.811], [4.146, 7.059, 4.944], [0.849, 12.261, 4.056], [9.079, 6.753, 8.37], [3.506, 2.841, 3.8], [7.068, 10.69, 0.952], [9.25, 2.538, 3.851], [8.363, 9.266, 5.029], [7.895, 5.696, 10.091], [0.637, 10.944, 1.329], [6.671, 10.562, 4.092], [7.769, 3.424, 2.311], [2.269, 4.878, 11.853], [5.547, 11.721, 11.856], [11.337, 11.874, 9.338], [4.814, 1.388, 0.475]]}}, "structure_relaxed_by_dft": {"cubic_cell_side_angstrom": 12.338, "positions_angstrom": {"H": [[5.585, 7.251, 4.535], [3.028, 7.407, 11.749], [4.462, 3.747, 6.253], [6.937, 3.276, 11.719], [7.304, 6.907, 0.721], [5.085, 5.16, 1.211], [5.424, 4.75, 3.707], [2.947, 6.847, 1.899]], "Si": [[9.653, 2.528, 9.794], [1.781, 6.219, 2.61], [0.224, 6.24, 7.267], [5.734, 2.428, 9.018], [4.041, 7.603, 7.205], [2.907, 8.816, 3.998], [2.19, 8.817, 7.947], [11.768, 7.539, 5.569], [0.449, 5.603, 0.858], [2.922, 1.674, 1.795], [3.631, 9.465, 1.87], [11.497, 3.818, 1.648], [4.329, 10.114, 10.761], [9.608, 5.289, 11.654], [5.756, 6.486, 10.583], [5.885, 9.215, 2.3], [6.979, 7.171, 2.162], [11.899, 9.617, 2.775], [7.876, 5.816, 5.447], [4.511, 5.875, 8.691], [8.166, 9.793, 10.399], [0.646, 2.139, 1.161], [6.621, 0.335, 8.4], [7.601, 4.022, 6.805], [5.503, 3.049, 11.319], [2.398, 5.48, 9.619], [4.955, 11.859, 5.281], [1.669, 1.898, 4.867], [0.297, 9.433, 6.685], [2.733, 11.66, 2.245], [8.931, 7.927, 3.185], [5.056, 11.198, 7.54], [1.664, 4.805, 6.196], [3.115, 10.753, 8.849], [10.816, 10.135, 7.87], [0.864, 9.851, 11.573], [11.22, 4.151, 10.36], [9.137, 10.148, 0.094], [5.871, 8.926, 7.763], [9.615, 10.877, 6.04], [9.969, 6.369, 4.549], [10.41, 11.974, 11.61], [5.351, 4.093, 7.41], [11.575, 0.34, 1.145], [7.664, 2.093, 5.509], [8.873, 1.349, 11.568], [10.818, 4.287, 3.809], [0.803, 7.941, 3.778], [2.915, 8.86, 12.08], [10.974, 3.047, 7.04], [9.312, 3.372, 0.623], [3.435, 1.752, 8.634], [10.815, 5.077, 8.205], [1.019, 7.271, 9.179], [7.363, 12.113, 10.486], [2.984, 5.133, 4.307], [7.82, 3.674, 9.067], [0.476, 2.239, 8.264], [1.203, 11.557, 9.988], [6.342, 1.584, 2.307], [2.23, 3.717, 8.148], [7.725, 12.094, 2.71], [6.084, 8.754, 10.109], [5.487, 1.694, 4.481], [10.204, 1.156, 8.064], [4.602, 5.066, 12.132], [1.671, 1.458, 10.139], [7.656, 7.754, 6.717], [9.92, 8.678, 9.322], [0.871, 3.124, 11.432], [2.889, 11.038, 4.628], [11.15, 11.306, 4.286], [6.803, 5.241, 3.418], [11.79, 8.199, 10.66], [1.023, 11.483, 5.939], [1.912, 0.999, 6.98], [0.034, 3.446, 5.274], [8.369, 0.352, 6.874], [10.249, 8.673, 1.484], [11.049, 6.958, 0.136], [9.979, 0.458, 2.908], [4.164, 7.092, 4.953], [0.871, 0.079, 3.681], [9.066, 6.756, 8.397], [3.511, 2.841, 3.83], [7.085, 10.703, 0.994], [9.272, 2.52, 3.868], [8.297, 9.272, 5.038], [7.888, 5.718, 10.125], [0.703, 10.932, 1.295], [6.575, 10.564, 4.129], [7.773, 3.409, 2.334], [2.263, 4.922, 11.836], [5.546, 11.732, 11.886], [11.309, 11.829, 9.346], [4.852, 1.418, 0.487]]}}, "run_times": ["melt and quenches on learned NEPs in LAMMPS, and an anneal on PET-MAD-S 1.6, 6 runs (103 to 110 atoms): 2,715 to 2,882 s each on 4 vCPUs (Intel Xeon).", "r²SCAN+rVV10 relaxation in VASP, 6 runs (103 to 110 atoms): 167 to 583 s each on 16 vCPUs (AMD EPYC, Intel Xeon).", "r²SCAN response to a field in VASP, 4 runs (103 to 110 atoms): 1,046 to 2,954 s each on 16 vCPUs (AMD EPYC, Intel Xeon).", "r²SCAN+rVV10 force constants in VASP, 4 runs (103 to 110 atoms): 276 to 461 s each on 16 vCPUs (Intel Xeon).", "r²SCAN+rVV10 elastic constants in VASP, 6 runs (103 to 110 atoms): 373 to 828 s each on 16 vCPUs (AMD EPYC, Intel Xeon).", "HSE06 levels in VASP, 4 runs (103 to 110 atoms): 56 to 117 s each on 16 vCPUs (AMD EPYC, Intel Xeon).", "r²SCAN optical spectrum in VASP, 4 runs (103 to 110 atoms): 277 to 757 s each on 16 vCPUs (AMD EPYC)."]}